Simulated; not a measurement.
{"formula": "LiNpTi2O8", "space_group": "C2/m", "property": "orbital make-up of the electronic states", "method": {"name": "r²SCAN, with Löwdin's projections of the states", "program": "our DFT code", "known_error": "In our tests on 61 crystals, our DFT code and VASP agreed within 0.05 eV on a centre and 1 point on a share nine times in ten, but another choice of orbitals often changes a share by 10 to 60% of itself, and typically moves a centre by 0.1 eV, or by 0.3 for an early metal's d and 0.7 for a metal's p."}, "notes": ["Our DFT code projects the states on free atoms' orbitals, made orthogonal by Löwdin's method, and our own script averages over energy, so counts and shares are approximate.", "A shell's centre is the mean energy of the middle 80% of its filled states, over all its element's atoms, and its marks are the means around their 10% and 90% points. Its count includes its share of the bonds, so a formally empty shell has one too.", "What a shell has below the lowest energy that is counted, as in the 2s bands of N, O and F, is left out, so its count can be short.", "Energies are from the valence-band top, and states are counted down to −12 eV. A shell may have gaps between its marks, so its centre is a mean and needn't be a level. Weight in a distant band can pull a mark far out, and the centre too.", "In reality the 5f states of Np are much changed by spin–orbit coupling and by correlation, which are left out, so their figures are only a rough guide.", "The shares of the highest filled and the lowest empty state are means over any states that are degenerate with them. Those within 0.3 eV can differ, since a flatter band nearby can outweigh that state.", "The rest of the states lies in shells that aren't named, such as most elements' outer s, or in no orbital, as between the atoms. Most metals' empty p shells aren't projected on, so their neighbours' counts and shares take in part of that weight.", "The d shell of Np is wide enough to take in part of the neighbours' states, so its weight in the filled states can be too high.", "The remaining notes are on the crystal's structure and ground state.", "Where empty 5f levels set the gap, that in r²SCAN can be far narrower than a hybrid functional's, and we haven't tested it against measurement.", "With spin–orbit coupling a gap in r²SCAN is usually too narrow, so it needn't be nearer the real one than the gap without."], "values": {"filled_shells": {"Np 6d": {"electrons_per_atom": 1.7, "centre_eV": -3.93, "lower_mark_eV": -4.8, "upper_mark_eV": -2.1}, "Np 5f": {"electrons_per_atom": 3.5, "centre_eV": -2.5, "lower_mark_eV": -3.9, "upper_mark_eV": -1.0}, "Ti 3d": {"electrons_per_atom": 1.9, "centre_eV": -2.99, "lower_mark_eV": -4.4, "upper_mark_eV": -1.4}, "O 2p": {"electrons_per_atom": 4.6, "centre_eV": -2.45, "lower_mark_eV": -4.3, "upper_mark_eV": -0.7}}, "shares_within_0.3_eV_of_the_valence_band_top_percent": {"O 2p": 91, "Np 5f": 4, "Ti 3d": 2, "the rest": 4}, "shares_within_0.3_eV_of_the_conduction_band_bottom_percent": {"Np 5f": 99, "O 2p": 1}, "shares_of_the_highest_filled_state_percent": {"O 2p": 90, "Np 5f": 5, "the rest": 5}, "shares_of_the_lowest_empty_state_percent": {"Np 5f": 100}}, "structure": {"cell": {"a": 6.819, "b": 6.791, "c": 5.975, "beta": 92.11}, "sites": [["Li", "2a", 0, 0, 0], ["Np", "2c", 0, 0, 0.5], ["Ti", "4i", 0.4708, 0, 0.2297], ["O", "4g", 0, 0.3187, 0], ["O", "4h", 0, 0.311, 0.5], ["O", "4i", 0.1949, 0, 0.724], ["O", "4i", 0.2014, 0, 0.247]], "relaxed_in": "r²SCAN", "starting_structure": "a calculated one from the Alexandria database"}, "ground_state": {"method": "r²SCAN", "program": "our DFT code", "energy_above_hull_meV_per_atom": 79, "magnetic_order": "none"}, "run_times": {"this_property": ["Our DFT code, r²SCAN single point with density of states (12 atoms, 180 k-points, 1,440-point k-mesh for the density of states): 15 s on 16 vCPUs (AMD EPYC)."]}}